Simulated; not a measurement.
{"formula": "RbTl2CuCl5", "space_group": "I4/mcm", "property": "band gap", "method": {"name": "HSE06, without phonons or spin–orbit coupling", "program": "dft", "known_error": "In our tests on 44 magnetic insulators of 3d metals, HSE06 missed the measured gap, mostly an edge of absorption, by 0.7 eV on average, and was usually too wide."}, "notes": ["Spin–orbit coupling, which is left out, may narrow or close this gap.", "In our tests on 202 insulators with thallium, it took 0.15 eV off the gap in the median, and up to 1.0.", "HSE06 with spin–orbit coupling isn't set up here for magnets.", "Coordinates of k are in the reciprocal axes of the conventional cell.", "The remaining notes are on the crystal's structure and ground state.", "r²SCAN binds monovalent Cu in halides too weakly against divalent Cu and the metal, by 0.3 to 0.5 eV for each Cu atom in our tests against measurement. So it makes the real CuCl, CuBr and CuI unstable, and halides with less Cu too stable.", "Without a U, r²SCAN+rVV10 can turn an insulating oxide or halide with moments into a metal.", "r²SCAN+rVV10 can give a metal moments that are too large, or that the real one lacks, and can choose the wrong order."], "caution": "The crystal's structure or ground state is in some doubt; see the notes after the results.", "structure": {"cell": {"a": 8.234, "c": 14.221}, "sites": [["Rb", "4a", 0, 0, 0.25], ["Tl", "8h", 0.1629, 0.6629, 0], ["Cu", "4b", 0, 0.5, 0.25], ["Cl", "4c", 0, 0, 0], ["Cl", "16l", 0.1494, 0.6494, 0.3506]], "relaxed_in": "r²SCAN+rVV10", "starting_structure": "a calculated one from the Alexandria database"}, "values": {"band_gap_eV": 0.05, "gap_type": "direct", "valence_top_at": "zone-boundary point k = (0.5, 0.5, 0)", "conduction_bottom_at": "zone-boundary point k = (0.5, 0.5, 0)", "least_direct_gap_eV": 0.05, "band_gap_with_spin_orbit_eV": null, "sizes_of_the_largest_moments_within_atomic_spheres_μB": {"Cu": 0.41}}, "ground_state": {"method": "r²SCAN+rVV10", "program": "dft", "energy_above_hull_meV_per_atom": 32, "band_gap_eV": 0.0, "band_gap_with_spin_orbit_eV": 0.0, "magnetic_order": "ferromagnetic", "kind_of_order_is_decided_in_this_method": false}, "notes_on_the_results": {"notes": ["Both edges belong to the minority spin.", "The remaining notes are on the crystal's structure and ground state.", "The magnetic order is undecided, since the lowest states are too close to rank with confidence."]}, "run_times": {"this_property": ["HSE06 single point with band energies, 3 runs (18 atoms, 32 k-points, spin-polarised): from 8.0 min (bands at 5 k-points) to 11 min (bands at 4 k-points) on 16 vCPUs (Intel Xeon), summing to 28 min.", "PBEsol+U single point (18 atoms, 9 k-points, spin-polarised): 12 s on 4 vCPUs (Intel Xeon).", "HSE06 single point (18 atoms, 32 k-points, spin-polarised): 3.2 min on 16 vCPUs (Intel Xeon).", "Together these used 8.2 vCPU-hours."]}}